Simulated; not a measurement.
{"formula": "ZnMn2S4", "space_group": "Fd-3m", "property": "vacancy", "of": {"defect": "Mn vacancy", "ends_as": "Zn on Mn's site beside a vacancy of Zn", "charge": 0}, "method": {"name": "r²SCAN supercell, relaxed in a fixed cell", "program": "dft", "known_error": "In 25 pure metals the vacancy's energy was 0.3 eV from the measured one on average and up to 1.1 eV off; no alloy or metallic compound was checked, and of magnetic compounds only two oxides, whose O vacancies were 0.3 and 0.9 eV too high."}, "notes": ["It is in a ferromagnetic supercell of 56 atoms that repeats every 10.1 Å.", "In the compound the chemical potential of Mn is at most its element's, and wherever it is lower, the vacancy costs less by as much.", "The remaining notes are on the crystal's structure and ground state.", "Without a U, r²SCAN can turn an insulating sulfide or selenide with moments into a metal, as r²SCAN did GaV₄S₈ in our tests, though most such metals had no gap in HSE06 either.", "r²SCAN can give a metal moments that are too large, or that the real one lacks, and can choose the wrong order."], "caution": "The crystal's structure or ground state is in some doubt; see the notes after the results.", "values": {"formation_energy_with_its_atom_put_in_its_element_eV": 3.08, "the_same_with_no_atom_moved_eV": 4.19, "element_as": "antiferromagnetic δ-Mn (space group Im-3m, lower in r²SCAN than its usual form)", "change_of_net_moment_muB": -7.0}, "structure": {"origin_choice": 2, "cell": {"a": 10.114}, "sites": [["Zn", "8a", 0.125, 0.125, 0.125], ["Mn", "16d", 0.5, 0.5, 0.5], ["S", "32e", 0.2579, 0.2579, 0.2579]], "relaxed_in": "r²SCAN", "starting_structure": "a calculated one from the Materials Project"}, "ground_state": {"method": "r²SCAN", "program": "dft", "energy_above_hull_meV_per_atom": 39, "magnetic_order": "ferromagnetic"}, "notes_on_the_results": {"notes": ["Relaxing moves the nearest atoms: 6 S by 0.06 Å outwards on average. One Zn atom moves into the empty site and leaves its own, so the defect is an antisite beside a vacancy of Zn. The distances that shorten by 0.4 Å or more, to under 3.6 Å, are 2 S–Zn from 4.22 to 2.48 Å, 2 S–Zn from 5.42 to 2.51 Å, 1 S–Zn from 6.46 to 2.62 Å, 3 Mn–Zn from 4.19 to 3.51 Å and 1 Mn–Zn from 6.57 to 3.59 Å.", "A learned potential (PET-OMat) gave DFT its first guess, and found no other low minimum by pushing the atoms around this vacancy. The potential also relaxed nearby atoms of other elements into the empty site. Only its lowest result was a further starting structure for DFT, with one Zn moved in from 4.2 Å away. That led to the lowest form. No run began with a new bond between the anions around the site that the Zn left, which might lower the form with the moved Zn. A form with the site still empty could persist behind a barrier, which wasn't calculated. Such a search can miss a still lower form. Also relaxed: the same site from its first guess, 0.63 eV higher (its largest move is Zn's 0.12 Å).", "The remaining notes are on the crystal's structure and ground state.", "The Mn ions lie on a symmetry axis and, by a rough count from the net moment, may have their d level partly filled, and no run started from a Jahn–Teller distortion that alternates from ion to ion. So r²SCAN could have missed a gap that needs such a distortion, or an order of the orbitals or charges."]}, "run_times": {"this_property": ["The learned potential PET-OMat, relaxations of a supercell with a vacancy (55 atoms, 1 defect position): 46 s on 16 vCPUs (AMD EPYC).", "r²SCAN relaxation in a fixed cell (55 atoms, 3×3×3 k-mesh, spin-polarised, 4 steps): 33 s on 16 vCPUs (AMD EPYC).", "r²SCAN single point, 2 runs (14 atoms, spin-polarised): 12 s (108 k-points) and 21 s (8×8×8 k-mesh) on 4 vCPUs (Intel Xeon 6975P-C).", "r²SCAN single point, 2 runs (55 atoms, spin-polarised): 25 s (3×3×3 k-mesh) and 71 s (128 k-points) on 16 vCPUs (AMD EPYC).", "r²SCAN relaxation in a fixed cell, 2 runs (3×3×3 k-mesh, spin-polarised): 2.0 min (55 atoms, 5 steps) and 2.6 min (56 atoms, 4 steps) on 16 vCPUs (Intel Xeon).", "r²SCAN single point (55 atoms, 128 k-points, spin-polarised): 6.2 min on 16 vCPUs (Intel Xeon).", "r²SCAN single point (55 atoms, 3×3×3 k-mesh, spin-polarised): 12 min on 4 vCPUs (Intel Xeon).", "Together these used 4.5 vCPU-hours.", "Its runs, timed or not, include those on the perfect crystal, but not any shared ones behind its element's energy.", "Besides those, the learned potential PET-OMat, relaxations with an atom of another element moved into the empty site: 11 min on 16 vCPUs (AMD EPYC), for 64 vacancies at once."]}}